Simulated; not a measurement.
{"series": "Core levels after a step on Si(100)-(2×1), with one H on each dimer atom: MMe₃ binds at Si–H and loses Me as CH₄", "what_changes": "the central atom M", "about": "These values are gathered from the members' own records, and the series may have further members that aren't given here. A pair of members is compared in the methods that have both. The methods disagree on it if two put it in opposite orders, each by more than any stated margin, and it's otherwise too close to tell if one is within that margin. Signs are counted likewise. A percentage is null where the mean size is within the margin. Agreement between methods doesn't show that they're right.", "quantities": [{"quantity": "C 1s binding energy from the clean face's vacuum level, in eV", "methods_and_checks": ["Plane-wave PAW DFT in VASP 6.6.1, as the difference of total energies with and without a core hole, corrected on a surface for the hole's periodic images. Each functional takes the same structure, which r²SCAN+rVV10 in our DFT code relaxed, mostly from a learned potential's proposal. Each element's binding energies are tied to one measured line, so the functionals' agreement on their size shows little, and it's their changes between members that test them. The runs have a frozen core, and on our test molecules r²SCAN's 2p shifts of Al, Si, P and S were on average 6 to 7% larger than all-electron PySCF's, by up to 0.6 eV, and some metals' were off by as large a share or more. A small shift whose initial- and final-state parts nearly cancel can be off by a larger one. A member with unlike atoms of an element gives the sort that its note names. Unless the quantity names an element, that atom can be of another element from one member to the next, as the one that binds comes first. Outside metals each face has its own zero, its vacuum level, so a change of binding energy between faces includes that of their potentials, and spectra wouldn't show it as it stands. Members can differ in their site and coverage, and their own records have the known errors."], "members": [{"member": "Al (monomer)", "note": "1s of C in C2H6Al, bonded to 3 H and Al; its sort is unchecked against measurements", "r²SCAN": 288.52, "HSE06": 288.55, "PBEsol": 288.58}, {"member": "Ga", "note": "1s of C in C2H6Ga, bonded to 3 H and Ga; its sort is unchecked against measurements", "r²SCAN": 288.57, "HSE06": 288.59, "PBEsol": 288.63}, {"member": "In", "note": "1s of C in C2H6In, bonded to 3 H and In; its sort is unchecked against measurements", "r²SCAN": 288.42, "HSE06": 288.45, "PBEsol": 288.5}], "agreement": {"margin": 0.1, "all methods": {"on_each_member's_sign": {"agree": 3, "disagree": 0}, "on_each_pair's_order": {"agree": 1, "disagree": 0, "too_close_to_tell": 2}}, "HSE06 against r²SCAN": {"on_each_member's_sign": {"agree": 3, "disagree": 0}, "on_each_pair's_order": {"agree": 1, "disagree": 0, "too_close_to_tell": 2}, "mean_difference": 0.0267, "mean_absolute_difference_as_percent_of_the_mean_size": 0.0, "mean_absolute_difference_in_changes_between_members_as_percent_of_their_mean_size": null}, "PBEsol against r²SCAN": {"on_each_member's_sign": {"agree": 3, "disagree": 0}, "on_each_pair's_order": {"agree": 1, "disagree": 0, "too_close_to_tell": 2}, "mean_difference": 0.0667, "mean_absolute_difference_as_percent_of_the_mean_size": 0.0, "mean_absolute_difference_in_changes_between_members_as_percent_of_their_mean_size": null}}}, {"quantity": "shift from the substrate's own line, of a surface atom that the species has changed, in eV", "methods_and_checks": ["Plane-wave PAW DFT in VASP 6.6.1, as the difference of total energies with and without a core hole, corrected on a surface for the hole's periodic images. Each functional takes the same structure, which r²SCAN+rVV10 in our DFT code relaxed, mostly from a learned potential's proposal. Each element's binding energies are tied to one measured line, so the functionals' agreement on their size shows little, and it's their changes between members that test them. The runs have a frozen core, and on our test molecules r²SCAN's 2p shifts of Al, Si, P and S were on average 6 to 7% larger than all-electron PySCF's, by up to 0.6 eV, and some metals' were off by as large a share or more. A small shift whose initial- and final-state parts nearly cancel can be off by a larger one. A member with unlike atoms of an element gives the sort that its note names. Unless the quantity names an element, that atom can be of another element from one member to the next, as the one that binds comes first. Outside metals each face has its own zero, its vacuum level, so a change of binding energy between faces includes that of their potentials, and spectra wouldn't show it as it stands. Members can differ in their site and coverage, and their own records have the known errors."], "members": [{"member": "Al (monomer)", "note": "2p3/2 of surface Si bonded to 3 Si, and to Al of the species; its sort is unchecked against measurements", "r²SCAN": -0.21, "HSE06": -0.19, "PBEsol": -0.18}, {"member": "Ga", "note": "2p3/2 of surface Si bonded to 3 Si, and to Ga of the species; its sort is unchecked against measurements", "r²SCAN": -0.14, "HSE06": -0.13, "PBEsol": -0.12}, {"member": "In", "note": "2p3/2 of surface Si bonded to 3 Si, and to In of the species; its sort is unchecked against measurements", "r²SCAN": -0.14, "HSE06": -0.12, "PBEsol": -0.1}], "agreement": {"margin": 0.1, "all methods": {"on_each_member's_sign": {"agree": 2, "disagree": 0, "too_close_to_tell": 1}, "on_each_pair's_order": {"agree": 0, "disagree": 0, "too_close_to_tell": 3}}, "HSE06 against r²SCAN": {"on_each_member's_sign": {"agree": 3, "disagree": 0}, "on_each_pair's_order": {"agree": 0, "disagree": 0, "too_close_to_tell": 3}, "mean_difference": 0.0167, "mean_absolute_difference_as_percent_of_the_mean_size": 10.2, "mean_absolute_difference_in_changes_between_members_as_percent_of_their_mean_size": null}, "PBEsol against r²SCAN": {"on_each_member's_sign": {"agree": 2, "disagree": 0, "too_close_to_tell": 1}, "on_each_pair's_order": {"agree": 0, "disagree": 0, "too_close_to_tell": 3}, "mean_difference": 0.03, "mean_absolute_difference_as_percent_of_the_mean_size": 18.4, "mean_absolute_difference_in_changes_between_members_as_percent_of_their_mean_size": null}}}]}